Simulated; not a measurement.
{"formula": "Fr2KMoCl6", "space_group": "Fm-3m", "property": "refractive index and optical absorption", "method": {"name": "r²SCAN+U+rVV10 by independent particles, moved to HSE06's gap, without excitons, local fields, phonons or spin–orbit coupling", "program": "dft", "known_error": "We have no test on magnets, and in our tests on 54 other crystals with direct gaps over 1.2 eV, it missed the refractive index measured below the gap by 3% on average."}, "notes": ["In a magnet one shift for all transitions is crude, and those within an ion's own shell, which colour many such crystals, are missing.", "Spin–orbit coupling, which is left out, may change the gap and this spectrum.", "The onsets share the error of HSE06's gap. In our one test on a magnet of a 4d or 5d metal HSE06's gap was about 2 eV wider than the measured one, and in 44 magnetic insulators of 3d metals it missed by 0.7 eV on average.", "The remaining notes are on the crystal's structure and ground state.", "Nearly all the compounds of Fr from which the hull is built are copies of like elements' compounds, so a missing competing phase is likelier than usual.", "r²SCAN+U+rVV10 can choose the wrong magnetic order, or give one to a crystal that really has none."], "caution": "Some of these results are doubtful; see the notes after them.", "structure": {"cell": {"a": 10.8}, "sites": [["Fr", "8c", 0.25, 0.25, 0.25], ["K", "4a", 0, 0, 0], ["Mo", "4b", 0.5, 0.5, 0.5], ["Cl", "24e", 0.2717, 0, 0]], "relaxed_in": "r²SCAN+U+rVV10 (U = 2.7 eV on Mo)", "starting_structure": "a guess, made by putting other elements into another crystal's structure, with its cell estimated from like compounds, by learned potentials and a fit to DFT's volumes"}, "values": {"refractive_index_at_long_wavelengths": 1.78, "electronic_permittivity": 3.18, "refractive_index_at_589_nm": 1.82, "abbe_number": 31, "onset_of_direct_absorption_at_1_per_μm_eV": 4.4, "onset_above_band_gap_eV": 0.74, "onset_of_direct_absorption_at_10_per_μm_eV": 5.25, "direct_absorption_at_589_nm_per_μm": 0, "efficiency_of_an_ideal_solar_cell_0.5_μm_thick_by_direct_absorption_percent": 0.0}, "ground_state": {"method": "r²SCAN+U+rVV10", "program": "dft", "energy_above_hull_meV_per_atom": 0, "magnetic_order": "antiferromagnetic"}, "notes_on_the_results": {"notes": ["Every transition is moved down by 0.06 eV, which makes the least direct gap 3.75 eV, as in HSE06. The band gap in HSE06 is 3.66 eV, and without phonons nothing is absorbed between the two.", "The transition across r²SCAN+U+rVV10's least direct gap is forbidden or nearly so: its Kane energy 2|p|²/m is under 0.01 eV. The first transition at that point whose mean Kane energy is 1 eV or more lies 1.37 eV higher.", "Direct absorption that is under 1 per μm, but can still matter in a thick piece, begins at the least direct gap of 3.75 eV.", "The polarisations' onsets lie close together: their spread, from where one reaches 1 per μm to where all do, is 0.01 eV.", "Up to 11 eV, the mean ε₂, smoothed by 0.1 eV, has peaks of 0.17 at 4.5 eV, 2.6 at 5.8 eV, 3.9 at 6.6 eV and 3.8 at 7.7 eV.", "The order of its spins splits polarisations that the given structure makes alike, so the spread of the onsets is unsure, and the birefringence may owe something to that order.", "The remaining notes are on the crystal's structure and ground state.", "The spins lie 7.6 Å or more apart and hardly couple, so they would be paramagnetic at all but the lowest temperatures.", "The gap in r²SCAN+U+rVV10 may be too narrow, but a U on Mo or W can also open a gap in a crystal that is really a metal."]}, "run_times": {"this_property": ["HSE06 single point with band energies (20 atoms, 8 k-points, bands at 2 k-points, spin-polarised): 30 s on 32 vCPUs (Intel Xeon).", "PBEsol+U single point (20 atoms, 4 k-points, spin-polarised): 20 s on 4 vCPUs (Intel Xeon).", "HSE06 single point (20 atoms, 8 k-points, spin-polarised): 16 s on 32 vCPUs (Intel Xeon).", "r²SCAN+U+rVV10 single point with independent-particle optics, 2 runs (20 atoms, 64 k-points, spin-polarised): 68 s (1 k-point for the optics, 62 empty bands) and 20 min (119 empty bands, k·p interpolation between the k-points) on 16 vCPUs (Intel Xeon).", "Together these used 6.2 vCPU-hours."]}}